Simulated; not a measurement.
{"formula": "In4Sn3O12", "space_group": "P-1", "property": "relaxed structure and formation energy", "method": {"name": "r²SCAN", "program": "dft", "known_error": "On oxides and halides in our tests, it missed measured formation enthalpies by 0.07 eV per atom and volumes by 1% on average. Its competing phases and elements may have used any of our builds. Put on one zero, their energies agreed within 0.13 meV per atom in nine of ten, but about one magnetic run in fifty ended in another state."}, "notes": ["A learned potential took the relaxation's first steps, and DFT finished it. No distortion of lower symmetry was looked for, except any that an order of spins or orbitals brings, so the crystal may be unstable against one.", "The values with spin–orbit coupling rest on a further run, with no atom moved. All the others leave it out.", "The hull is built from a list of measured and predicted phases of these elements, in the same method. Most of those were relaxed by a learned potential and then loosely by DFT, which in a few left the potential's cell as it was.", "A label such as In1 counts that element's sites, in the structure's order.", "The relaxed crystal is itself among the listed phases, one from the Materials Project.", "The gap of an oxide of Zn, Cd, In or tetravalent Sn in r²SCAN is often half the real one."], "values": {"formation_energy_eV_per_atom": -1.821, "energy_above_hull_meV_per_atom": 39, "cohesive_energy_eV_per_atom": 4.63, "band_gap_eV": 1.79, "gap_is_direct": false, "least_direct_gap_eV": 1.82, "density_g_per_cm3": 7.23, "volume_Å3_per_atom": 12.18, "magnetic_order": "none", "formation_energy_with_spin_orbit_eV_per_atom": -1.815, "band_gap_with_spin_orbit_eV": 1.8, "least_direct_gap_with_spin_orbit_eV": 1.83, "dimensions_of_bonding": 3, "is_polar": false, "nearest_neighbours_Å": {"Sn–O": 2.02, "In–O": 2.08}, "neighbours": {"In1, In2 and In4": "7 O (6 at 2.10 to 2.36 and 1 at 2.65 to 2.75 Å)", "In3": "7 O at 2.08 to 2.47 Å", "Sn1 and Sn2": "7 O (6 at 2.02 to 2.19 and 1 at 2.68 to 2.84 Å)", "Sn3": "6 O at 2.03 to 2.08 Å [SnO₆ octahedron, angles 80 to 100°]", "O1 and O3": "1 Sn at 2.02 to 2.04 Å and 3 In at 2.18 to 2.32 Å", "O2 and O9": "2 In (1 at 2.10 to 2.19 and 1 at 2.44 to 2.65 Å) and 2 Sn at 2.06 to 2.14 Å", "O4 and O7": "3 In at 2.08 to 2.24 Å and 1 Sn at 2.17 to 2.19 Å", "O5 and O11": "2 Sn at 2.07 to 2.10 Å and 2 In (1 at 2.17 to 2.22 and 1 at 2.69 to 2.75 Å)", "O6": "2 Sn at 2.03 and 2.68 Å and 2 In at 2.11 and 2.17 Å", "O8": "2 Sn at 2.12 Å and 2 In at 2.12 and 2.36 Å", "O10": "1 Sn at 2.06 Å and 3 In (1 at 2.16, 1 at 2.19 and 1 at 2.47 Å)", "O12": "3 Sn (1 at 2.06, 1 at 2.08 and 1 at 2.84 Å) and 1 In at 2.18 Å"}, "shortest_distances_of_other_pairs_Å": {"Sn–Sn": 3.32, "In–Sn": 3.37, "In–In": 3.38}, "lowest_mixture_of_other_formulas": [{"formula": "In2O3", "space_group": "Ia-3", "share_of_atoms": 0.526, "formation_energy_eV_per_atom": -1.851, "structure_is_from": "the Materials Project"}, {"formula": "SnO2", "space_group": "P4_2/mnm", "share_of_atoms": 0.474, "formation_energy_eV_per_atom": -1.869, "structure_is_from": "the Materials Project"}], "energy_above_that_mixture_meV_per_atom": 39}, "measured": ["Measured on In4Sn3O12 (rhombohedral, fluorite-related, R-3): density 7.3 g/cm³ (theoretical (X-ray) density).", "Measured on In4Sn3O12 (rhombohedral, R-3): density 7.303 g/cm³ (calculated from X-ray cell).", "Measured on In4Sn3O12 (rhombohedral, R-3): density 7.303 g/cm³ (calculated X-ray density, X-ray diffraction).", "Measured on In4Sn3O12 (phase not stated): optical gap 3.5 eV (film, 1e+21 carriers per cm³, 298 K, rough value, sputtered at room temperature, degenerate n-type, optical transmission).", "Measured on In4Sn3O12 (R-3): optical gap 3.5 eV (rough estimate from transmission spectrum, degenerate n-type sputtered film, optical transmission).", "Measured on In4Sn3O12 (alloy, R-3): optical gap 3.8 eV (film, UV absorption edge)."], "structure": {"cell": {"a": 6.175, "b": 6.278, "c": 12.513, "alpha": 99.46, "beta": 99.6, "gamma": 99.27}, "sites": [["In", "2i", 0.105, 0.1345, 0.4068], ["In", "2i", 0.185, 0.3931, 0.6838], ["In", "2i", 0.2025, 0.396, 0.1857], ["In", "2i", 0.3623, 0.6845, 0.9484], ["Sn", "2i", 0.1017, 0.1415, 0.9087], ["Sn", "2i", 0.3588, 0.6758, 0.4486], ["Sn", "2i", 0.4942, 0.9945, 0.7473], ["O", "2i", 0.0745, 0.4132, 0.8415], ["O", "2i", 0.0869, 0.8368, 0.9626], ["O", "2i", 0.0904, 0.8188, 0.4601], ["O", "2i", 0.0952, 0.4228, 0.3424], ["O", "2i", 0.1818, 0.0452, 0.1999], ["O", "2i", 0.1816, 0.0555, 0.7039], ["O", "2i", 0.311, 0.4089, 0.0374], ["O", "2i", 0.3298, 0.4268, 0.5434], ["O", "2i", 0.4075, 0.7004, 0.2895], ["O", "2i", 0.4161, 0.6826, 0.7795], ["O", "2i", 0.4309, 0.1012, 0.9031], ["O", "2i", 0.4545, 0.1117, 0.4111]], "relaxed_in": "r²SCAN", "before_relaxation": {"source": "a calculated one from the Materials Project", "space_group": "P-1", "cell": {"a": 6.295, "b": 6.338, "c": 12.676, "alpha": 99.31, "beta": 99.74, "gamma": 99.4}, "sites": [["In", "2i", 0.1027, 0.1345, 0.4051], ["In", "2i", 0.1867, 0.3954, 0.6823], ["In", "2i", 0.1941, 0.397, 0.1835], ["In", "2i", 0.3639, 0.6865, 0.9477], ["Sn", "2i", 0.1038, 0.1399, 0.9082], ["Sn", "2i", 0.361, 0.6816, 0.4482], ["Sn", "2i", 0.4959, 0.9963, 0.7482], ["O", "2i", 0.079, 0.413, 0.8414], ["O", "2i", 0.0852, 0.8339, 0.9627], ["O", "2i", 0.0896, 0.8193, 0.4604], ["O", "2i", 0.0942, 0.425, 0.3419], ["O", "2i", 0.1809, 0.0476, 0.2006], ["O", "2i", 0.1841, 0.0587, 0.7049], ["O", "2i", 0.3129, 0.4086, 0.0378], ["O", "2i", 0.3306, 0.4248, 0.5416], ["O", "2i", 0.4075, 0.6956, 0.2871], ["O", "2i", 0.4107, 0.6853, 0.7787], ["O", "2i", 0.4311, 0.0962, 0.9046], ["O", "2i", 0.4507, 0.1014, 0.4111]]}}, "notes_on_the_results": {"notes": ["Through its 7 O, In1 shares edges with 4 In and 5 Sn, and corners with 1 In and 2 Sn. Through their 7 O, In2 to In4 each share edges with 5 In and 4 Sn, and corners with 1 In and 2 Sn. Through its 7 O, Sn1 shares edges with 7 In and 2 Sn, and corners with 2 In and 1 Sn. Through its 7 O, Sn2 shares edges with 6 In and 3 Sn, and corners with 2 In and 1 Sn. Through its 6 O, Sn3 shares edges with 4 In and 2 Sn, and corners with 4 In and 2 Sn (Sn–O–Sn 135 to 136°).", "The formation energy is relative to tetragonal In, grey Sn and O₂ molecules.", "Another structure of this formula, one from the Materials Project in space group P1, is level with the crystal, and has nearly the same volume.", "No moments survive from a start with parallel spins.", "The band gap is indirect, from a point near k = (−0.41, 0.33, 0.37) to Γ. The least direct gap lies at Γ. Here k is in the reciprocal axes of the conventional cell."]}, "run_times": {"relaxation_and_ground_state": ["The learned potential PET-MAD, first guess at the structure, which DFT may not use (38 atoms): 14 s on 4 vCPUs (AMD EPYC).", "r²SCAN single point, 2 runs (38 atoms): 61 s (24 k-points, spin-polarised) and 88 s (100 k-points) on 4 vCPUs (Intel Xeon).", "r²SCAN single point (38 atoms, 18 k-points): 10 s on 16 vCPUs (AMD EPYC).", "r²SCAN relaxation (38 atoms, 24 k-points, 5 steps): 4 s on one H100 GPU.", "r²SCAN single point with band energies, 2 runs (38 atoms, 24 k-points): 12 s (bands at 30 k-points) and 32 s (bands at 108 k-points) on 16 vCPUs (AMD EPYC).", "r²SCAN+SOC single point with band energies (38 atoms, 18 k-points, bands at 13 k-points): 36 s on 16 vCPUs (AMD EPYC).", "Together these used 35 vCPU-minutes and 4 s of an H100."]}}